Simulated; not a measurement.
{"material": "amorphous SiO₂/largely crystalline HfO₂ with an oxide layer of 75% Li and 25% Eu", "family": "dipole layers between amorphous silica and largely crystalline hafnia", "design": {"dopant": "Li", "codopant": "Eu", "share": 25}, "added_cations_1e14_per_cm2": {"Eu": 1.81, "Li": 5.44}, "method": "Learned potentials made this structure. NEP89 quenched the two films, and PET-MAD relaxed them, and then, with every mass set to 25 u, melted the middle of the stack at 5000 K, held it at 3200 K for 4.5 ps, cooled it to 1400 K in 9 ps and then to 100 K, and relaxed it. r²SCAN in VASP at 420 eV (PAW, Γ point, dipole correction) then relaxed it for up to 12 steps, towards 0.12 eV/Å. Atoms tagged 0 stayed where the potentials put them, and those tagged 2 moved as one body. A threshold shift is the vacuum step of a blank, which is the same stack with a layer of HfO₂, less this stack's. The learned potential is poor for open 4f shells, so it melted Y in place of Eu, and only the DFT relaxation tells the two apart. There Eu is trivalent, with its 4f electrons held in the core, so their levels are left out of the gap. Our DFT code has no PAW file of Eu, Gd or Yb with 4f in the core, so VASP calculated these cells. The undoped ones are our DFT code's.", "check_against_measurements": "This method missed its check: for six elements, differences between mean shifts were 0.32 V off, where 0.25 was allowed and predicting no change gives 0.44. That supports a large change's direction, and not its size. The other quantities are unchecked. No measured shift was compared for Eu. No measured shift was compared for Li.", "limits": "There is no silicon channel, gate metal or fixed charge, and the layer was put at the interface by hand. The potentials have no explicit long-range electrostatics. PET-MAD's energies favour large dipoles more than r²SCAN's do, so it probably exaggerates differences between layers. The slab's free faces can set its gap. The melt's height is fixed by an assumed volume for each oxide, which the added thickness mostly repeats.", "note": "This is one small glass. Its step scatters from glass to glass by 0.6 to 1.2 V, depending on the layer, so only the mean of many is a prediction. A state's shares are of its weight inside VASP's PAW spheres, and another division would give other shares.", "zero_of_the_shifts": "The blank only adds HfO₂ to HfO₂, which should shift nothing, yet its vacuum step lies 0.26 ± 0.05 V from that of the stack with no layer, for an unknown cause. So the zero of these shifts is unsure by about that much, and those from the blank were mostly more negative than the measured ones.", "threshold_shift_of_all_cells_V": {"mean": -0.708, "standard_error": 0.075, "cells": 128, "mean_from_the_stack_with_no_layer": -0.443}, "r2SCAN": {"vacuum_step_hafnia_less_silica_eV": -0.476, "slab_gap_eV": 4.164, "highest_filled_state_shares": {"O": 0.91, "Si": 0.0, "Hf": 0.08, "Li": 0.0, "Eu": 0.01}, "lowest_empty_state_shares": {"O": 0.21, "Si": 0.04, "Hf": 0.67, "Li": 0.01, "Eu": 0.06}, "threshold_shift_V": -0.947, "largest_force_left_eV_per_angstrom": 1.141, "dopants": {"Eu": {"effective_coordination_number": 4.79, "oxygen_bond_angstrom": 2.287, "share_of_its_oxygens_on_Si": 0.44, "share_of_its_oxygens_on_Hf": 0.89}, "Li": {"effective_coordination_number": 3.26, "oxygen_bond_angstrom": 1.944, "share_of_its_oxygens_on_Si": 0.38, "share_of_its_oxygens_on_Hf": 0.75}}, "Si_O_Si_bridges": 41, "oxygens_on_one_Si": 14, "O_O_bonds": 0}, "structure_from_the_learned_potentials": {"cell_angstrom": [10.5, 10.5, 28.0], "elements": "O O Si O O O O O O Si Si O Si Si Si O O O Si O O O Si O O O Si Si O O Si O O O Si O Si O O Si O O O O O Si O Si O Si Si O O Si Si Si O O O O O Si O O O O Si Si O O O O Hf Hf O Hf O O Hf O Hf O O Hf Hf O Hf O Hf O O O O O O Hf O O O O O Hf O Hf O O Hf Hf O O Hf O O O O O O O O O Hf O O O O Hf O O Hf Hf Hf O O Hf O Hf Hf O O O O O Hf O Li Eu O O Li O Li O Li Li Eu O Li O", "tags": "10000100011111010100010000011110100100011101110110011100100100010010101011121212111122212122221111112211112121212221212212112212111122222222112211111111111111", "positions_angstrom": [[5.225, 4.315, 10.238], [2.27, 1.735, 8.48], [4.449, 5.534, 6.282], [8.019, 7.15, 5.29], [8.524, 3.012, 6.514], [0.027, 5.374, 10.541], [5.318, 6.712, 5.542], [0.569, 9.319, 8.73], [6.514, 10.289, 7.78], [2.524, 9.336, 10.403], [1.298, 4.996, 14.223], [6.06, 8.591, 10.035], [1.835, 1.776, 10.061], [9.437, 9.641, 15.322], [6.81, 8.898, 8.598], [7.707, 2.14, 13.404], [5.598, 1.404, 5.917], [8.348, 9.05, 9.201], [6.651, 0.181, 6.182], [6.735, 7.722, 7.488], [9.37, 0.597, 7.934], [5.93, 0.341, 14.352], [8.494, 4.187, 7.627], [1.124, 5.967, 8.405], [9.398, 8.479, 6.981], [2.342, 7.92, 7.259], [1.857, 1.486, 6.892], [9.979, 3.837, 10.226], [3.629, 9.119, 11.493], [1.584, 4.066, 12.887], [7.511, 2.947, 11.968], [7.057, 4.287, 8.327], [4.119, 4.366, 12.516], [2.818, 5.676, 6.188], [5.484, 4.293, 8.672], [2.92, 2.756, 10.838], [4.62, 2.615, 6.415], [8.17, 0.663, 5.745], [8.886, 5.684, 7.211], [6.292, 7.939, 11.566], [1.742, 0.288, 10.731], [5.389, 6.568, 11.594], [1.88, 10.378, 6.66], [10.395, 8.191, 18.923], [0.513, 2.611, 10.427], [1.344, 6.241, 10.0], [4.791, 5.529, 7.878], [2.708, 4.133, 11.701], [6.751, 1.968, 11.004], [1.972, 9.331, 7.894], [1.638, 6.504, 6.939], [8.87, 3.588, 11.36], [3.334, 6.567, 19.024], [5.417, 4.99, 11.706], [9.27, 1.555, 6.61], [6.573, 7.714, 5.868], [1.717, 7.816, 10.331], [0.367, 1.914, 6.333], [4.869, 4.063, 5.683], [4.443, 1.241, 12.347], [4.868, 2.918, 8.016], [9.285, 6.987, 6.328], [3.149, 9.836, 8.886], [6.706, 4.344, 12.416], [9.59, 3.572, 8.655], [6.321, 9.27, 5.395], [6.749, 1.725, 14.676], [9.541, 9.507, 8.237], [5.756, 8.886, 12.833], [3.066, 2.214, 6.095], [2.148, 6.365, 14.105], [0.346, 6.641, 5.937], [3.654, 10.212, 16.733], [8.189, 4.563, 18.622], [8.035, 9.108, 14.671], [3.285, 0.715, 21.173], [5.253, 7.11, 16.771], [8.535, 9.807, 20.694], [1.784, 7.925, 18.48], [6.784, 7.402, 22.707], [6.343, 1.373, 17.554], [3.226, 1.168, 15.074], [9.73, 3.255, 17.358], [5.218, 7.752, 18.648], [10.285, 5.963, 21.184], [3.281, 4.589, 22.658], [8.538, 3.298, 22.28], [5.677, 9.857, 16.817], [5.036, 8.55, 22.278], [1.994, 9.599, 13.632], [1.536, 7.079, 20.892], [5.034, 1.833, 20.887], [5.035, 7.081, 20.889], [3.283, 9.839, 22.641], [6.633, 5.764, 19.038], [8.773, 9.286, 18.785], [1.642, 4.09, 15.572], [5.708, 2.962, 15.025], [7.069, 8.33, 18.721], [1.435, 6.605, 16.939], [10.283, 7.401, 22.707], [3.285, 5.962, 21.184], [3.613, 9.075, 18.446], [3.122, 2.739, 16.36], [7.124, 0.56, 19.06], [6.714, 3.326, 17.969], [6.784, 5.965, 21.181], [1.858, 8.167, 14.946], [10.289, 2.148, 22.701], [2.544, 5.372, 10.682], [8.535, 8.553, 22.279], [4.194, 4.309, 17.008], [8.54, 4.557, 20.701], [1.539, 1.833, 20.882], [1.53, 9.804, 20.694], [10.254, 0.537, 15.128], [6.787, 9.845, 22.65], [10.032, 0.603, 18.981], [5.04, 9.806, 20.695], [10.29, 4.591, 22.658], [10.251, 1.342, 17.173], [3.285, 2.145, 22.707], [4.296, 1.5, 17.581], [10.243, 5.402, 14.566], [5.031, 4.555, 20.702], [5.034, 3.298, 22.282], [10.06, 5.466, 18.767], [6.786, 4.592, 22.652], [3.983, 10.11, 13.199], [6.055, 8.63, 15.146], [10.399, 5.139, 16.815], [1.666, 1.739, 17.253], [8.534, 7.082, 20.89], [10.287, 0.714, 21.174], [6.785, 2.151, 22.703], [1.535, 8.548, 22.279], [6.785, 0.716, 21.176], [3.288, 7.399, 22.71], [10.284, 9.843, 22.649], [8.536, 1.832, 20.888], [1.826, 9.205, 16.724], [3.981, 8.888, 15.068], [1.538, 3.297, 22.28], [1.535, 4.553, 20.699], [5.132, 4.233, 18.845], [8.656, 6.999, 13.791], [8.365, 5.422, 16.72], [7.812, 7.557, 11.928], [1.381, 0.731, 14.278], [7.642, 1.462, 16.016], [3.202, 5.801, 17.284], [10.314, 8.31, 14.87], [4.522, 2.645, 13.513], [6.394, 0.542, 12.224], [6.137, 5.093, 16.134], [9.151, 9.848, 16.902], [4.908, 2.015, 10.71], [6.714, 6.74, 14.667]]}, "structure_after_r2SCAN": {"cell_angstrom": [10.5, 10.5, 28.0], "elements": "O O Si O O O O O O Si Si O Si Si Si O O O Si O O O Si O O O Si Si O O Si O O O Si O Si O O Si O O O O O Si O Si O Si Si O O Si Si Si O O O O O Si O O O O Si Si O O O O Hf Hf O Hf O O Hf O Hf O O Hf Hf O Hf O Hf O O O O O O Hf O O O O O Hf O Hf O O Hf Hf O O Hf O O O O O O O O O Hf O O O O Hf O O Hf Hf Hf O O Hf O Hf Hf O O O O O Hf O Li Eu O O Li O Li O Li Li Eu O Li O", "tags": "10000100011111010100010000011110100100011101110110011100100100010010101011121212111122212122221111112211112121212221212212112212111122222222112211111111111111", "positions_angstrom": [[5.198, 4.293, 10.214], [2.27, 1.735, 8.48], [4.449, 5.534, 6.282], [8.019, 7.15, 5.29], [8.524, 3.012, 6.514], [0.088, 5.391, 10.552], [5.318, 6.712, 5.542], [0.569, 9.319, 8.73], [6.514, 10.289, 7.78], [2.599, 9.304, 10.423], [1.678, 5.063, 14.062], [6.081, 8.602, 10.03], [1.899, 1.74, 10.068], [9.634, 9.7, 15.098], [6.81, 8.898, 8.598], [7.52, 1.901, 12.99], [5.598, 1.404, 5.917], [8.348, 9.055, 9.192], [6.651, 0.181, 6.182], [6.735, 7.722, 7.488], [9.37, 0.597, 7.934], [5.905, 0.174, 14.348], [8.494, 4.187, 7.627], [1.124, 5.967, 8.405], [9.398, 8.479, 6.981], [2.342, 7.92, 7.259], [1.857, 1.486, 6.892], [10.06, 3.845, 10.207], [3.761, 9.041, 11.42], [1.692, 4.086, 12.732], [7.56, 2.945, 11.698], [7.057, 4.287, 8.327], [4.192, 4.325, 12.457], [2.818, 5.676, 6.188], [5.484, 4.293, 8.672], [3.028, 2.676, 10.824], [4.62, 2.615, 6.415], [8.17, 0.663, 5.745], [8.886, 5.684, 7.211], [6.365, 7.877, 11.529], [1.799, 0.262, 10.756], [5.45, 6.526, 11.51], [1.88, 10.378, 6.66], [10.746, 7.95, 18.598], [0.606, 2.631, 10.379], [1.4, 6.243, 9.986], [4.791, 5.529, 7.878], [2.82, 4.118, 11.573], [6.927, 2.128, 10.502], [1.972, 9.331, 7.894], [1.638, 6.504, 6.939], [9.021, 3.585, 11.402], [3.865, 6.941, 18.758], [5.482, 4.963, 11.666], [9.27, 1.555, 6.61], [6.573, 7.714, 5.868], [1.741, 7.808, 10.332], [0.367, 1.914, 6.333], [4.869, 4.063, 5.683], [4.838, 1.031, 11.956], [4.868, 2.918, 8.016], [9.285, 6.987, 6.328], [3.149, 9.836, 8.886], [6.802, 4.307, 12.274], [9.59, 3.572, 8.655], [6.321, 9.27, 5.395], [6.694, 1.613, 14.381], [9.541, 9.507, 8.237], [5.854, 8.724, 12.847], [3.066, 2.214, 6.095], [2.478, 6.448, 13.823], [0.346, 6.641, 5.937], [3.771, 10.406, 16.487], [8.927, 4.058, 18.352], [8.216, 9.17, 14.49], [3.861, 0.381, 20.833], [5.487, 7.22, 16.644], [9.11, 9.473, 20.354], [2.168, 8.105, 18.324], [7.359, 7.068, 22.368], [6.833, 1.095, 17.299], [3.477, 1.279, 14.457], [10.483, 3.013, 17.103], [5.489, 8.216, 18.428], [10.86, 5.629, 20.844], [3.856, 4.255, 22.318], [9.114, 2.964, 21.941], [5.937, 9.666, 16.84], [5.612, 8.216, 21.938], [2.2, 9.544, 13.492], [2.112, 6.745, 20.552], [5.609, 1.5, 20.548], [5.611, 6.747, 20.55], [3.858, 9.505, 22.301], [7.351, 5.265, 18.683], [9.129, 9.037, 18.451], [2.232, 4.19, 15.37], [5.605, 2.822, 14.724], [7.496, 7.999, 18.431], [1.943, 6.724, 16.719], [10.859, 7.067, 22.367], [3.861, 5.628, 20.844], [3.817, 9.53, 18.306], [3.908, 2.878, 15.877], [7.655, 0.203, 18.784], [7.36, 2.909, 17.799], [7.36, 5.631, 20.842], [2.082, 8.161, 14.84], [10.864, 1.814, 22.361], [2.635, 5.326, 10.525], [9.111, 8.219, 21.939], [4.712, 4.368, 16.922], [9.116, 4.223, 20.362], [2.115, 1.499, 20.542], [2.106, 9.471, 20.354], [10.55, 0.54, 14.888], [7.363, 9.511, 22.31], [10.721, 0.323, 18.711], [5.616, 9.472, 20.355], [10.865, 4.257, 22.319], [10.971, 1.093, 16.942], [3.86, 1.811, 22.368], [4.882, 1.579, 17.118], [10.661, 5.44, 14.509], [5.606, 4.221, 20.362], [5.61, 2.964, 21.943], [10.756, 5.181, 18.628], [7.361, 4.258, 22.312], [4.187, 10.115, 13.093], [6.223, 8.563, 15.045], [11.068, 5.087, 16.684], [2.409, 1.519, 16.776], [9.109, 6.748, 20.55], [10.862, 0.38, 20.835], [7.36, 1.817, 22.364], [2.111, 8.215, 21.939], [7.36, 0.382, 20.836], [3.863, 7.065, 22.37], [10.86, 9.509, 22.31], [9.112, 1.499, 20.548], [1.969, 9.372, 16.578], [4.127, 8.902, 15.024], [2.113, 2.964, 21.94], [2.111, 4.22, 20.359], [5.802, 3.783, 18.598], [8.962, 6.995, 13.618], [9.057, 5.193, 16.617], [7.9, 7.464, 11.766], [1.61, 0.777, 13.884], [7.782, 1.431, 15.555], [3.858, 6.053, 17.056], [10.53, 8.349, 14.728], [4.425, 2.433, 13.084], [6.632, 0.605, 11.689], [6.744, 5.355, 16.45], [9.391, 9.95, 16.681], [5.058, 1.925, 10.316], [7.11, 6.736, 14.687]]}, "run_times": ["melt and quench of 2 cells with the learned potential PET-MAD, 64 runs (158 atoms): 2,385 to 8,023 s each on 4 vCPUs (AMD EPYC, Intel Xeon).", "r²SCAN relaxation in VASP, 128 runs (158 atoms): 841 to 3,343 s each on 16 vCPUs (AMD EPYC, Intel Xeon).", "HSE06 single point in VASP, 4 runs (158 atoms): 1,158 to 1,667 s each on 16 vCPUs (AMD EPYC, Intel Xeon)."]}